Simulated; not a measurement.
{"formula": "BaSrCuGe3", "space_group": "Fmmm", "property": "electric field gradients and quadrupole couplings", "method": {"name": "r²SCAN", "program": "dft", "known_error": "In our tests on 74 crystals, 83 quadrupole couplings of various elements lay typically 10% from the measured ones, and within 25% four times in five, though small ones can be far off."}, "notes": ["The gradients are for atoms at rest. Vzz is the tensor's principal value of largest size. A coupling is the size of eQVzz/h, for the isotope's tabulated quadrupole moment Q (Stone, IAEA, INDC(NDS)-0833, 2021). A site's number counts its element's sites in the structure's order."], "caution": "Some of these results are doubtful; see the notes after them.", "values": {"sites": {"Ba": {"Vzz_1e21_V_per_m2": 4.35, "asymmetry": 0.58, "isotope": "137Ba", "quadrupole_coupling_size_MHz": 24.8, "highest_NQR_line_MHz": 13.1}, "Sr": {"Vzz_1e21_V_per_m2": -0.56, "asymmetry": 0.11, "isotope": "87Sr", "quadrupole_coupling_size_MHz": 4.12, "highest_NQR_line_MHz": 0.686}, "Cu": {"Vzz_1e21_V_per_m2": 5.24, "asymmetry": 0.0, "Vzz_axis": "along b", "isotope": "63Cu", "quadrupole_coupling_size_MHz": 27.9, "highest_NQR_line_MHz": 13.9}, "Ge1": {"Vzz_1e21_V_per_m2": 7.72, "asymmetry": 0.87, "isotope": "73Ge", "quadrupole_coupling_size_MHz": 36.6, "highest_NQR_line_MHz": 5.7}, "Ge2": {"Vzz_1e21_V_per_m2": 6.45, "asymmetry": 0.06, "isotope": "73Ge", "quadrupole_coupling_size_MHz": 30.5, "highest_NQR_line_MHz": 5.09}}}, "structure": {"cell": {"a": 8.49, "b": 9.649, "c": 14.846}, "sites": [["Ba", "8f", 0.25, 0.25, 0.25], ["Sr", "8h", 0, 0.2409, 0], ["Cu", "8i", 0, 0, 0.334], ["Ge", "8i", 0, 0, 0.1672], ["Ge", "16n", 0.2412, 0, 0.4167]], "relaxed_in": "r²SCAN", "starting_structure": "a calculated one from the Open Quantum Materials Database"}, "ground_state": {"method": "r²SCAN", "program": "dft", "energy_above_hull_meV_per_atom": 17, "magnetic_order": "none"}, "notes_on_the_results": {"notes": ["By Löwdin's projections, Cu's d orbitals hold 9.74 electrons, and dxy + dx²−y² − (dxz + dyz)/2 − dz² is −0.04, with z along the axis of Vzz. These counts move charge from anions to cations, so they compare only between sites with like neighbours, and to about 0.03 electron. A positive imbalance makes Vzz more positive, but uneven p orbitals, which aren't counted, often outweigh it.", "At Ba, Sr, Ge1 and Ge2, a coarser mesh of k-points may change the gradient by up to a quarter, or by 0.04 × 10²¹ V/m² where it is small.", "Where the asymmetry is near 1, Vzz's sign and axis say little.", "The remaining notes are on the crystal's structure and ground state.", "Another structure of this formula, one from OQMD in space group Fmmm too but with its atoms arranged differently, lies 17 meV per atom below the crystal."]}, "run_times": {"this_property": ["r²SCAN single point with electric field gradients, 2 runs (12 atoms): 9 s (288 k-points) and 18 s (720 k-points) on 16 vCPUs (AMD EPYC).", "r²SCAN single point (12 atoms, 288 k-points): 18 s on 16 vCPUs (AMD EPYC).", "Together these used 12 vCPU-minutes."]}}